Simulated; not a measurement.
{"formula": "ScNi4Ir", "space_group": "F-43m", "property": "magnetic ordering temperature, exchange couplings and magnons", "method": {"name": "r²SCAN linear response, with a classical Monte Carlo", "program": "The DFT code and UppASD 6.0.2"}, "notes": ["The spins are turned slightly, with all the electrons free to relax, and the energy is mapped on E = −Σ J e·e over pairs of unit vectors, so a positive J favours parallel spins.", "The Curie–Weiss temperature is much rougher than an ordering temperature, and can have the wrong sign where couplings compete.", "A coupling's neighbours are the number of such pairs that an atom of its first site has, on average.", "The values leave out spin–orbit coupling.", "The remaining notes are on the crystal's structure and ground state.", "r²SCAN can give a metal moments that are too large, or that the real one lacks, and can choose the wrong order."], "caution": "Some of these results are doubtful; see the notes after them.", "values": {"curie_temperature_K": 371, "mean_field_temperature_K": 468, "curie_weiss_temperature_K": 467, "model_keeps_the_order": true, "magnon_bandwidth_meV": 680, "spin_wave_stiffness_meV_Å2": 729, "exchange_stiffness_pJ_per_m": 9.2, "mean_spins_with_what_they_induce_μB": {"Ni": 0.5, "Ir": 0.36}, "chief_couplings": [{"pair": "Ni–Ni", "distance_Å": 2.34, "neighbours": 3, "J_meV": 17.3}, {"pair": "Ni–Ni", "distance_Å": 2.38, "neighbours": 3, "J_meV": 8.7}, {"pair": "Ni–Ni", "distance_Å": 4.09, "neighbours": 12, "J_meV": -0.39}, {"pair": "Ni–Ni", "distance_Å": 4.72, "neighbours": 6, "J_meV": -2.0}, {"pair": "Ni–Ni", "distance_Å": 4.72, "neighbours": 6, "J_meV": 1.4}, {"pair": "Ni–Ni", "distance_Å": 5.27, "neighbours": 6, "J_meV": 1.0}, {"pair": "Ni–Ni", "distance_Å": 6.23, "neighbours": 12, "J_meV": 1.0}, {"pair": "Ni–Ir", "distance_Å": 2.77, "neighbours": 3, "J_meV": 8.7}, {"pair": "Ni–Ir", "distance_Å": 4.33, "neighbours": 1, "J_meV": 3.2}]}, "structure": {"cell": {"a": 6.682}, "sites": [["Sc", "4a", 0, 0, 0], ["Ni", "16e", 0.6239, 0.6239, 0.6239], ["Ir", "4c", 0.25, 0.25, 0.25]], "relaxed_in": "r²SCAN", "starting_structure": "a calculated one from the Alexandria database"}, "ground_state": {"method": "r²SCAN", "program": "dft", "energy_above_hull_meV_per_atom": 65, "magnetic_order": "ferromagnetic"}, "notes_on_the_results": {"notes": ["In this calculation it is a metal. The moment on Sc (0.18 μB) counts as induced, and not as a spin. Induced moments are by Hirshfeld's partitioning.", "All of one atom's couplings add up to: Ni +126, Ir +97.2 meV. The model fades them out between 12 and 24 Å, and each sum is of the faded ones, though the chief couplings are given whole.", "In the model this order is stable against every small turn, so no spiral, canting or other order lies lower.", "Moments this small change their size as they turn, which the model leaves out, so the temperatures may be wrong by a factor of two or more.", "The magnons are from linear spin-wave theory without anisotropy. The higher magnons would be broadened by the electrons' spin flips. The model holds these small moments at a fixed size, so its magnons may be far off.", "The response is on a k-mesh of 1,331 points, with a smearing of 0.1 eV.", "A metal's distant couplings converge slowly. In our test on 142 metals of up to 16 atoms, by the force theorem, a k-mesh 1.5 times as fine, with the couplings faded out by 36 Å, changed the mean-field temperature by a median 1%. It changed those stiffnesses and magnon speeds that we would give as values by a median 3%, and one in ten by over 14%, and it reversed the order's stability against small turns in 9 of the metals."]}, "run_times": {"this_property": ["r²SCAN single point (6 atoms, 6×6×6 k-mesh, spin-polarised, light settings): 9 s on 4 vCPUs (AMD EPYC).", "r²SCAN single point with exchange couplings (6 atoms, 11×11×11 k-mesh, spin-polarised): 7.5 min on 8 vCPUs (Intel Xeon).", "UppASD, classical Heisenberg Monte Carlo temperature scan with the model's ground state and spin waves (5 spins and 9,767 couplings per cell, supercells of some thousands of spins): 11 min on 4 vCPUs (AMD EPYC).", "Together these used 1.8 vCPU-hours."]}}